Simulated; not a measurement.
{"formula": "Sr3CaRhO6", "space_group": "R-3c", "property": "lattice thermal conductivity", "of": {"temperature_K": 300}, "method": {"name": "the phonons' Boltzmann equation with three-phonon, four-phonon and isotope scattering but none by spins, and wave-like tunnelling between branches, on forces from r²SCAN", "program": "The DFT code, phono3py 4.13 and FourPhonon 1.3, with our own scripts for the force constants", "known_error": "Our test against measurement left out runs that failed such a check."}, "notes": ["Sr and Ca are ordered here on sites with like surroundings, over which a real sample may mix them at random. The conductivity is the ordered model's. Scattering by disorder is left out, so the disordered alloy's may be several times lower, above all where it mixes unlike masses.", "Wavevectors q are in the reciprocal axes of the conventional cell.", "The remaining notes are on the crystal's structure and ground state.", "r²SCAN can choose the wrong magnetic order, or give one to a crystal that really has none."], "caution": "Some of these results are doubtful; see the notes after them.", "values": {"conductivity_W_per_m_K": null}, "structure": {"cell": {"a": 9.716, "c": 11.435}, "sites": [["Sr", "18e", 0.3653, 0, 0.25], ["Ca", "6a", 0, 0, 0.25], ["Rh", "6b", 0, 0, 0], ["O", "36f", 0.0238, 0.1794, 0.395]], "relaxed_in": "r²SCAN", "starting_structure": "a calculated one from the Materials Cloud three-dimensional crystals database, as copied in the data set Massive Atomic Diversity"}, "ground_state": {"method": "r²SCAN", "program": "dft", "energy_above_hull_meV_per_atom": 0, "magnetic_order": "ferromagnetic"}, "notes_on_the_results": {"notes": ["The conductivity isn't settled, since the fitted force constants miss the cubic forces by 39.7%, where the limit is 25%. That is a failure of the fit, which in a magnet or a metal can come of the electrons changing their state as the atoms move.", "The solution itself came to 4.03 W/(m K), as a mean over directions. That and the figures below may be far off, and count as no values. The force constants were fitted to the forces in 64 randomly displaced supercells, without the long-range forces of Born charges, for which the crystal's gap in r²SCAN is too narrow.", "By direction, the solution came to 3.57 W/(m K) in the plane of a and b, and 4.97 along c.", "The forces are those of the ferromagnetic state that was calculated, at 0 K. Its spins then have less symmetry than the crystal, so the fit averages the force constants over their domains, and misses the harmonic forces by 8.4%. Heat that the spins carry is left out, and so is their scattering of phonons. That scattering would lower the lattice's part, above all where the spins are disordered. In our test at 300 K, MnF₂, MnO and MnTe, and NiO and Fe₂O₃ with a U, came out at 0.7 to 1.4 times their measured conductivities, but Cr₂O₃ at 3.4 times.", "The heat capacity is 2.47 MJ/(m³ K). In displacements as large as classical thermal motion's, the cubic forces are 16% of the harmonic ones. The strongest bonds set that figure, which says little of a loosely held atom. Over all the modes, most of which carry little heat, the phonons' widths are on average 2.3% of their frequencies. Four-phonon collisions make 3% of the scattering of those that carry the heat.", "Half of the heat is carried by phonons below 73 cm⁻¹, and nine tenths below 215, in a spectrum that reaches 583. Half is carried by free paths of over 15 nm, in modes that hold 1.3% of the heat capacity. Half is carried by phonons that are faster than 2.9 km/s, and half by those that live longer than 4.7 ps. These medians follow whichever modes still carry the heat, so more scattering can raise them.", "By frequency, in steps of 50 cm⁻¹ from zero, the shares of the heat are 31, 38, 14, 6, 3, 3 and 1%, with 5% above 350. By branch, counted from the lowest at each wavevector, the first 6 carry 19, 22, 25, 4, 3 and 2%, and the other 60 together 26%.", "These are the 8 modes with the largest shares of the heat on this mesh of 375 wavevectors, each with its number of equivalent wavevectors, its frequency, speed and lifetime, and their joint share: branch 3 at q = (1/5, 0, 0), ×6, 44 cm⁻¹, 5.4 km/s, 19 ps, 6.6%; branch 3 at q = (0, 0, 1/5), ×2, 37 cm⁻¹, 6.2 km/s, 31 ps, 3.3%; branch 3 at q = (0, 1/5, 1/5), ×6, 56 cm⁻¹, 5.4 km/s, 9.9 ps, 2.7%; branch 2 at q = (1/5, 0, 0), ×6, 26 cm⁻¹, 3.3 km/s, 22 ps, 2.7%; branch 3 at q = (1/5, 0, 1/5), ×6, 54 cm⁻¹, 5.2 km/s, 9.4 ps, 2.4%; branch 1 at q = (1/5, 0, 0), ×6, 22 cm⁻¹, 2.8 km/s, 26 ps, 2.4%; branch 2 at q = (0, 1/5, 1/5), ×6, 34 cm⁻¹, 3.4 km/s, 21 ps, 2.3%; branch 2 at q = (1/5, 0, 1/5), ×6, 34 cm⁻¹, 3.5 km/s, 19 ps, 2.2%. The modes nearest Γ also stand for the longer waves that the mesh misses, so their shares, and those of the lowest frequencies, depend on the mesh.", "It would be 3% higher without four-phonon scattering, the same with one isotope of each element, and the same by relaxation times. Tunnelling between modes gives 12% of it, or 0.47 W/(m K), which is left out of the shares of the heat above. Our own correction for the longest sound waves, which phono3py's mesh samples poorly, gives 11% of the conductivity. In grains of 100 nm, whose walls scatter every phonon, it is 3.23 W/(m K), or 80% as much. Of the heat in those grains, tunnelling aside, half is carried below 84 cm⁻¹ and nine tenths below 271, and the lowest three branches carry 57%. With the bulk crystal's tunnelling, the conductivity within such a grain is 2.79 W/(m K) along a, 2.79 along b and 4.11 along c. Tunnelling isn't calculated again for the mean values without four-phonon scattering, with one isotope of each element and in grains, but is held at 0.47 W/(m K).", "By the fitted force constants, the lowest optical mode at Γ is 111 cm⁻¹, moving the atoms mostly perpendicular to c, with 67% of its kinetic energy on Sr, 21% on Ca and 12% on O; and the lowest mode of the waves that double the cell, at q = (1/2, 0, 1/2), is 66 cm⁻¹, moving the atoms mostly perpendicular to c, with 56% of its kinetic energy on Sr, 17% on O and 17% on Rh.", "A separate calculation of its harmonic spectrum, by frozen waves, found no imaginary mode at its own wavevectors.", "The remaining notes are on the crystal's structure and ground state.", "A distortion to a lower symmetry strains the crystal by up to 0.8% and shifts atoms by up to 0.04 Å, which is averaged out in the structure that is given.", "Without a U, the gap in r²SCAN of a compound with moments on an open d shell can be several times too narrow.", "The ground state leaves out spin–orbit coupling, which is strong on Rh, and can change or remove the moments, and with them the order and any gap."]}, "run_times": {"this_property": ["Drawing of randomly displaced supercells: 2 s on 4 vCPUs (Intel Xeon).", "r²SCAN single point, 68 runs (spin-polarised): from 81 s (66 atoms, 18 k-points) to 18 min (110 atoms, 36 k-points) on 16 vCPUs (AMD EPYC), summing to 5.0 h.", "phono3py and FourPhonon, phonon Boltzmann transport with three-phonon scattering and randomly sampled four-phonon processes, after a fit of force constants to given forces (22 atoms, 375 three-phonon q-points): 7.5 min on 16 vCPUs (Intel Xeon).", "Together these used 82 vCPU-hours."]}}